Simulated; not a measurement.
{"series": "A film of polar (Pca2₁) Hf₀.₅Zr₀.₅O₂ (001), 4 cation planes thick, at the polar bulk's lattice, between two like electrodes", "what_changes": "both electrodes", "about": "These values are gathered from the members' own records, and the series may have further members that aren't given here. A pair of members is compared in the methods that have both. The methods disagree on it if two put it in opposite orders, each by more than any stated margin, and it's otherwise too close to tell if one is within that margin. Signs are counted likewise. A percentage is null where the mean size is within the margin. Agreement between methods doesn't show that they're right.", "quantities": [{"quantity": "the upward polarisation in the film's middle, as a share of the bulk's at the same strain, after relaxing from the upward state", "methods_and_checks": ["Each is a shorted, periodic stack at 0 K, relaxed in r²SCAN+rVV10 in VASP from one domain, with interfaces that the learned potential PET-MAD proposed. The other methods are single points on that structure. The electrodes are strained onto the film, by amounts and in cells that can differ between members. An alloy is one ordered arrangement. A stack with an electrode of pure Fe, Co or Ni has collinear spin, and any other has no spin, even if it's magnetic. The barriers' changes on switching also miss our mark. Eight are a mean of 0.7 eV (130%) from measured ones, which is worse than guessing no change. SrRuO₃'s screening length on BaTiO₃ is 2.1 and 3.4 times two measured ones. An electrode twice as thick moved two stacks' changes by 0.05 eV (14 and 10%). Faces of nearly the same energy can have very different barriers, and the search can miss a lower one. Between HfO₂, Hf₀.₅Zr₀.₅O₂ and ZrO₂ on one electrode, beyond the usual shift between those films, 30% of the barriers differed by over 0.25 eV (14% of their mean), and the worst by 2.5 eV, which can reverse the change on switching. So such a difference may come from the face that was found, and not from the film or electrode."], "members": [{"member": "Mo(110)", "note": "Its cell has 79 Å², with an electrode strained by up to 3%. The film is reconstructed at the face that the polarisation points towards, which can move a barrier by several tenths of an eV. It has doubts on its thinness.", "r²SCAN+rVV10": 0.96}, {"member": "N-ended TiN(111)", "note": "Its cell has 79 Å², with an electrode strained by up to 1%. Polarised upwards: Its middle is no longer one crystal: its layers differ, or its cells side by side do, as in domains. So no barrier or polarisation is given. The film is reconstructed at both faces, which can move a barrier by several tenths of an eV. It has doubts on a distorted electrode and its thinness."}, {"member": "Ni(001)", "note": "Its cell has 53 Å², with an electrode strained by up to 3%. It has doubts on its thinness.", "r²SCAN+rVV10": 1.19}, {"member": "O-ended IrO₂(100)", "note": "Its cell has 79 Å², with an electrode strained by up to 5%. Polarised upwards: Its middle distorted out of its phase, and lies 0.21 Å (rms) from the nearest, the tetragonal one. The film is reconstructed at both faces, which can move a barrier by several tenths of an eV. It has doubts on its thinness.", "r²SCAN+rVV10": 0.07}, {"member": "O-ended RuO₂(100)", "note": "Its cell has 79 Å², with an electrode strained by up to 4%. Polarised upwards: Its middle distorted out of its phase, and lies 0.23 Å (rms) from the nearest, the tetragonal one. The film is reconstructed at both faces, which can move a barrier by several tenths of an eV. It has doubts on its thinness.", "r²SCAN+rVV10": 0.11}, {"member": "RuAl(110)", "note": "Its cell has 79 Å², with an electrode strained by up to 3%. The film is reconstructed at the face that the polarisation points towards, which can move a barrier by several tenths of an eV. It has doubts on its thinness.", "r²SCAN+rVV10": 1.02}, {"member": "Si-ended CoSi₂(001)", "note": "Its cell has 26 Å², with an electrode strained by up to 5%. It has doubts on its thinness.", "r²SCAN+rVV10": 0.99}, {"member": "Ta-ended TaN(111)", "note": "Its cell has 79 Å², with an electrode strained by up to 3%. It has doubts on a distorted electrode and its thinness.", "r²SCAN+rVV10": 1.26}, {"member": "Ti-ended TiN(111)", "note": "Its cell has 79 Å², with an electrode strained by up to 1%. Polarised upwards: Some of its layers became distorted. Its middle is no longer one crystal: its layers differ, or its cells side by side do, as in domains. So no barrier or polarisation is given. The film is reconstructed at both faces, which can move a barrier by several tenths of an eV. It has doubts on its thinness."}, {"member": "W(110)", "note": "Its cell has 79 Å², with an electrode strained by up to 2%. It has doubts on its thinness.", "r²SCAN+rVV10": 1.13}]}]}